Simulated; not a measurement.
{"formula": "Ti4Ir2Pt3", "space_group": "C2/m", "property": "Bader charges", "method": {"name": "r²SCAN, with Bader's analysis of the density", "program": "our DFT code", "known_error": "In our tests on over 100 crystals, our DFT code's and VASP's mean charges of an element differed by 0.01 e in the median, and by about 0.3 e at most, in perchlorates, where our DFT code's match a calculation with all the electrons."}, "notes": ["Sites are numbered by element in the order of the structure's list, and are given only where an element's atoms differ by 0.05 e or more.", "A Bader charge is not an oxidation state: in a salt it's usually smaller, and in an alloy it also counts how the atoms share the space.", "Our own script averages the atoms' charges, and gives any maximum of the density on a bond between two like atoms of a non-metal or metalloid to those atoms.", "Electrons between the atoms, as in an electride, count as an atom's unless the density has a maximum there.", "The values leave out spin–orbit coupling.", "The remaining notes are on the crystal's structure and ground state.", "r²SCAN can give a metal moments that are too large, or that the real one lacks, and can choose the wrong order."], "caution": "The crystal's structure or ground state is in some doubt; see the notes after the results.", "values": {"mean_charges_e": {"Ti": 1.51, "Ir": -1.21, "Pt": -1.22}, "charges_of_unlike_sites_e": {"Pt1": -1.41, "Pt2": -1.12}, "mean_basin_volumes_Å3": {"Ti": 9.3, "Ir": 20.0, "Pt": 19.7}}, "structure": {"cell": {"a": 8.537, "b": 3.934, "c": 8.35, "beta": 103.66}, "sites": [["Ti", "4i", 0.0207, 0, 0.3357], ["Ti", "4i", 0.3327, 0, 0.1108], ["Ir", "4i", 0.3303, 0, 0.7839], ["Pt", "2a", 0, 0, 0], ["Pt", "4i", 0.3367, 0, 0.4356]], "relaxed_in": "r²SCAN", "starting_structure": "a calculated one from the Alexandria database"}, "ground_state": {"method": "r²SCAN", "program": "our DFT code", "energy_above_hull_meV_per_atom": 72, "magnetic_order": "ferromagnetic", "kind_of_order_is_decided_in_this_method": false}, "notes_on_the_results": {"notes": ["The remaining notes are on the crystal's structure and ground state.", "The magnetic order is undecided, since the lowest states are too close to rank with confidence."]}, "run_times": {"this_property": ["Our DFT code, r²SCAN single point with Bader charges (9 atoms, 784 k-points, spin-polarised): 32 s on 16 vCPUs (AMD EPYC)."]}}